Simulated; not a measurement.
{"formula": "Ti6RuTe2", "space_group": "P-62m", "property": "magnetic ground state among collinear orders", "method": {"name": "r²SCAN", "program": "dft", "known_error": "On metals with no moment on V to Ni or in an f shell in our tests, it told rightly whether a magnet has a net moment or is an antiferromagnet in 4 of 7, gave moments to 7 of 18 that have no magnetic order, and made weak magnets' moments several times too large. Its competing phases and elements may have used any of our builds. Put on one zero, their energies agreed within 0.13 meV per atom in nine of ten, but about one magnetic run in fifty ended in another state."}, "notes": ["The values leave out spin–orbit coupling."], "values": {"magnetic_order": "none", "kind_of_order_is_decided_in_this_method": true, "net_moment_μB_per_formula_unit": 0.0}, "structure": {"cell": {"a": 7.343, "c": 3.436}, "sites": [["Ti", "3f", 0.4008, 0, 0], ["Ti", "3g", 0.7518, 0, 0.5], ["Ru", "1a", 0, 0, 0], ["Te", "2d", "1/3", "2/3", 0.5]], "relaxed_in": "r²SCAN", "starting_structure": "a calculated one from the Open Quantum Materials Database"}, "ground_state": {"method": "r²SCAN", "program": "dft", "energy_above_hull_meV_per_atom": 110}, "notes_on_the_results": {"notes": ["No lower state came from starting with parallel or opposed spins. The first, coarse run had moments, which died in the relaxation."]}}